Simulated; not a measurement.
{"formula": "Cu6As4S9", "space_group": "P1", "property": "point defect", "of": {"defect": "Ge on As's site", "site": ["As", "1a", 0.2558, 0.7536, 0.999]}, "method": {"name": "HSE06 supercell at one k-point, with the atoms held where r²SCAN left them after a search in PBEsol, and corrected for its size", "program": "VASP 6.6.1, with our DFT code for the band gap and the permittivities, and pydefect 0.10.1 for the correction"}, "notes": ["Only the nearest neighbours are listed, so longer bonds may be left out.", "A shallow level's depth isn't the hybrid's own, since the model takes its mass and permittivity from the study in r²SCAN.", "The remaining notes are on the crystal's structure and ground state.", "r²SCAN puts Cu's and Ag's filled d levels too high, so such a compound's gap is typically 0.6 to 1.1 eV too narrow, and can close."], "caution": "Some of these results are doubtful; see the notes after them.", "structure": {"cell": {"a": 9.078, "b": 9.07, "c": 9.829, "alpha": 90.11, "beta": 107.75, "gamma": 109.44}, "sites": [["Cu", "1a", 0, 0, 0], ["Cu", "1a", 0.0441, 0.3502, 0.8063], ["Cu", "1a", 0.1327, 0.0503, 0.3971], ["Cu", "1a", 0.3369, 0.4508, 0.5994], ["Cu", "1a", 0.378, 0.7764, 0.4043], ["Cu", "1a", 0.4468, 0.143, 0.1904], ["Cu", "1a", 0.4979, 0.4978, 0.9969], ["Cu", "1a", 0.5759, 0.1692, 0.6014], ["Cu", "1a", 0.647, 0.5259, 0.3848], ["Cu", "1a", 0.6911, 0.9051, 0.1918], ["Cu", "1a", 0.8043, 0.5962, 0.8066], ["Cu", "1a", 0.8518, 0.9369, 0.6099], ["As", "1a", 0.091, 0.6983, 0.6134], ["As", "1a", 0.1764, 0.3894, 0.2177], ["As", "1a", 0.2558, 0.7536, 0.999], ["As", "1a", 0.2811, 0.0657, 0.7817], ["As", "1a", 0.5095, 0.8319, 0.7843], ["As", "1a", 0.756, 0.2549, 1.0007], ["As", "1a", 0.8713, 0.2854, 0.3738], ["As", "1a", 0.9286, 0.6106, 0.2052], ["S", "1a", 0.054, 0.1022, 0.8004], ["S", "1a", 0.0816, 0.4387, 0.5982], ["S", "1a", 0.1313, 0.7963, 0.3941], ["S", "1a", 0.2015, 0.1509, 0.2019], ["S", "1a", 0.2493, 0.4914, 1.0094], ["S", "1a", 0.3359, 0.1976, 0.6002], ["S", "1a", 0.4014, 0.5328, 0.3963], ["S", "1a", 0.4363, 0.8856, 0.2058], ["S", "1a", 0.4889, 0.2433, 0.9887], ["S", "1a", 0.549, 0.5988, 0.7955], ["S", "1a", 0.5932, 0.9258, 0.5995], ["S", "1a", 0.6343, 0.2735, 0.4048], ["S", "1a", 0.6999, 0.6543, 0.1972], ["S", "1a", 0.7409, 0.9893, 0.9866], ["S", "1a", 0.7831, 0.3352, 0.7942], ["S", "1a", 0.8367, 0.6815, 0.5946], ["S", "1a", 0.8799, 0.0429, 0.4027], ["S", "1a", 0.9964, 0.7473, 0.0107]], "relaxed_in": "r²SCAN", "starting_structure": "a measured one from the Crystallography Open Database"}, "values": {"host_band_gap_eV": 1.11, "stable_charges": [0, -1], "transition_levels": [{"charges": "0/-1", "above_valence_band_eV": 0.04, "below_conduction_band_eV": 1.07, "kind": "shallow acceptor"}]}, "ground_state": {"method": "r²SCAN", "program": "our DFT code", "energy_above_hull_meV_per_atom": 32, "magnetic_order": "none"}, "notes_on_the_results": {"notes": ["Charges from +1 to −1 were calculated, in a supercell of 76 atoms whose images lie 10.5 Å apart. There, at one mean-value k-point, away from Γ, VASP relaxed ten defect structures with PBEsol, and then, with r²SCAN, the best at each charge that the defect held. A relaxation stops, often at its first step in the second functional, once it is predicted to gain under 4 meV more in the first or 8 meV in the second, and that gain is counted. One that runs out of steps may have up to 50 meV left. The size correction (after Kumagai and Oba) uses a static permittivity of 13.0 to 15.3 by axis, from our DFT code's perturbation theory with r²SCAN. That functional gives this crystal a direct gap of only 0.52 eV, so the permittivity is a rough one, from a coarse k-mesh that avoids the points of high symmetry. Of three sites it is on the one that is lowest at a charge of −1, by 0.21 and 0.27 eV in PBEsol. Its other charges were started only there, and on another site its levels may differ. Of the eight sites that As has, only three were calculated.", "VASP then ran HSE06 on two of the defect's structures and on the perfect cell, with the atoms held. Those are the states that were stable in r²SCAN or might become so, and the hybrid hasn't tested any other charge. The valence-band top is the perfect cell's highest level, moved by r²SCAN's step from its k-point to the true top, and the gap of 1.1 eV is HSE06's by our DFT code.", "As the Fermi level rises through the gap, the defect's charge goes from 0 to −1. (0/−1) is shallow: no deeper state of its hole was found, and a hydrogen-like model with a calculated band mass of 0.54 free-electron masses binds it by roughly 0.036 eV. No positive state was found to be stable in the gap.", "Counting from the valence-band top, the study from r²SCAN's energies, in the same gap, has (0/−1) shallow, about 0.036 eV from the valence-band top by a hydrogen-like model.", "At a charge of −1, it has 3 S at 2.29 to 2.44 Å, where As had 3 S at 2.21 to 2.37 Å.", "In HSE06 some of the charge is in a band at a charge of 0, so that state is left out.", "These further numbers aren't settled. A state at a charge of 0 isn't counted, since some of the charge is in a band. If it is counted, then by HSE06's own states, at 0 and −1, (0/−1) lies 0.03 eV above the valence-band top. The energy of so spread a hole depends on the cell. At its one k-point, the perfect crystal's highest filled level lies 0.20 eV below the valence-band top, and the hole gains up to 0.09 eV by exchange with itself."], "on_the_method": {"known_error": "Twenty donors' levels were 0.13 eV from measured ones on average, but the eight deeper than 0.1 eV were 0.3 off and the worst 1.2."}}, "run_times": {"this_property": ["Our DFT code, r²SCAN single point (38 atoms, 18 k-points): 11 s on 16 vCPUs (AMD EPYC).", "Our DFT code, HSE06 single point with band energies (38 atoms, 12 k-points, bands at 3 k-points): 6.2 min on 32 vCPUs (AMD EPYC).", "Our DFT code, r²SCAN single point with band energies (38 atoms, 36 k-points, bands at 4 k-points): 49 s on 16 vCPUs (AMD EPYC).", "Our DFT code, r²SCAN DFPT permittivity and Born charges with their ground state (38 atoms, 12 k-points): 25 min on 16 vCPUs (AMD EPYC).", "Our DFT code, r²SCAN DFPT Γ-point phonons with their ground state (38 atoms, 12 k-points): 8.3 min on 16 vCPUs (AMD EPYC).", "pydefect, finite-size charge corrections, 10 runs: 2 to 3 s each on 4 vCPUs, summing to 23 s.", "Its runs, timed or not, include those on the perfect crystal, and the semilocal search for the defect's structures."]}}